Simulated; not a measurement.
{"formula": "Tl4SrCl6", "space_group": "R-3c", "property": "orbital make-up of the electronic states", "method": {"name": "r²SCAN+rVV10, with Löwdin's projections of the states", "program": "our DFT code", "known_error": "In our tests on 61 crystals, our DFT code and VASP agreed within 0.05 eV on a centre and 1 point on a share nine times in ten, but another choice of orbitals often changes a share by 10 to 60% of itself, and typically moves a centre by 0.1 eV, or by 0.3 for an early metal's d and 0.7 for a metal's p."}, "notes": ["Our DFT code projects the states on free atoms' orbitals, made orthogonal by Löwdin's method, and our own script averages over energy, so counts and shares are approximate.", "A shell's centre is the mean energy of the middle 80% of its filled states, over all its element's atoms, and its marks are the means around their 10% and 90% points. Its count includes its share of the bonds, so a formally empty shell has one too.", "Energies are from the valence-band top, and states are counted down to −17 eV. A shell may have gaps between its marks, so its centre is a mean and needn't be a level. Weight in a distant band can pull a mark far out, and the centre too.", "The shares of the highest filled and the lowest empty state are means over any states that are degenerate with them. Those within 0.3 eV can differ, since a flatter band nearby can outweigh that state.", "The rest of the states lies in shells that aren't named, such as most elements' outer s, or in no orbital, as between the atoms. Most metals' empty p shells aren't projected on, so their neighbours' counts and shares take in part of that weight.", "The empty d shell of Sr is projected on for the shares, and not for the counts.", "The d shell of Sr is wide enough to take in part of the neighbours' states, so its weight in the filled states can be too high.", "These states are calculated without spin–orbit coupling, which would split Tl 6p.", "The remaining notes are on the crystal's structure and ground state.", "Without spin–orbit coupling, the gap in r²SCAN+rVV10 of a halide of Tl or Pb is typically about 10% too narrow.", "With spin–orbit coupling a gap in r²SCAN+rVV10 is usually too narrow, so it needn't be nearer the real one than the gap without."], "structure": {"cell": {"a": 12.363, "c": 15.342}, "sites": [["Tl", "6a", 0, 0, 0.25], ["Tl", "18e", 0.3718, 0, 0.25], ["Sr", "6b", 0, 0, 0], ["Cl", "36f", 0.0342, 0.2019, 0.3919]], "relaxed_in": "r²SCAN+rVV10", "starting_structure": "a calculated one from the Alexandria database"}, "values": {"filled_shells": {"Tl 6s": {"electrons_per_atom": 1.9, "centre_eV": -3.18, "lower_mark_eV": -4.5, "upper_mark_eV": -0.4}, "Tl 6p": {"electrons_per_atom": 0.7, "centre_eV": null, "lower_mark_eV": null, "upper_mark_eV": -1.4}, "Cl 3p": {"electrons_per_atom": 5.6, "centre_eV": -1.72, "lower_mark_eV": -3.2, "upper_mark_eV": -0.8}}, "shares_within_0.3_eV_of_the_valence_band_top_percent": {"Cl 3p": 64, "Tl 6s": 33, "Tl 6p": 1, "the rest": 1}, "shares_within_0.3_eV_of_the_conduction_band_bottom_percent": {"Tl 6p": 78, "Cl 3p": 5, "Sr 4d": 4, "Tl 6s": 1, "the rest": 12}, "shares_of_the_highest_filled_state_percent": {"Cl 3p": 67, "Tl 6s": 32, "the rest": 1}, "shares_of_the_lowest_empty_state_percent": {"Tl 6p": 76, "Sr 4d": 6, "Cl 3p": 4, "the rest": 14}}, "ground_state": {"method": "r²SCAN+rVV10", "program": "our DFT code", "energy_above_hull_meV_per_atom": 55, "magnetic_order": "none"}, "notes_on_the_results": {"notes": ["Part of Tl 6p lies far down, among the s bands, which pull its lower mark down to −14.1 eV, and can pull its centre too, which comes out at −4.34 eV, so neither is given as a value."]}, "run_times": {"this_property": ["Our DFT code, r²SCAN+rVV10 single point with density of states, 2 runs (22 atoms, 3×3×3 k-mesh, 7×7×7 k-mesh for the density of states): 43 to 46 s each on 16 vCPUs (Intel Xeon).", "Of these, the runs added for the analysis of the shells (methods run: r²SCAN+rVV10) used 11 vCPU-minutes.", "Of these, the runs added for the analysis of the band edges (methods run: r²SCAN+rVV10) used 12 vCPU-minutes.", "A calculation may also rest on runs that weren't added for it."]}}